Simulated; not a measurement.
{"formula": "Sm3Au3Bi4", "space_group": "I-43d", "property": "lattice thermal conductivity", "of": {"temperature_K": 300}, "method": {"name": "the phonons' Boltzmann equation with three-phonon, four-phonon and isotope scattering, and wave-like tunnelling between branches, on forces from r²SCAN+rVV10", "program": "Our DFT code, phono3py 4.13 and FourPhonon 1.3, with our own scripts for the force constants and the isotopes' scattering", "known_error": "In our test of r²SCAN near 300 K on 44 crystals that are bonded in three dimensions, it lay typically 13% above single crystals' measured values and 50% above polycrystals', and one in ten was off by a factor of 2. Our tests used an earlier version of our scripts."}, "notes": ["The crystal is taken as perfectly ordered, and any mixing of its elements on one kind of site, as in a solid solution, would usually lower the conductivity, and greatly if their masses differ widely.", "The conductivity is a mean over directions, for the perfect lattice as it is at 0 K, whether or not that survives to this temperature.", "The force constants were fitted to the forces in 50 randomly displaced supercells, with Born charges found by perturbation theory in our DFT code with r²SCAN.", "The strongest bonds set the cubic forces' share, which says little of a loosely held atom.", "The carriers' medians are weighted by the heat that each mode carries, and that of the free path needn't be the product of the other two. These medians follow whichever modes still carry the heat, so more scattering can raise them.", "Branches are counted from the lowest at each wavevector.", "The phonons' mesh has 343 wavevectors, and a listed mode's share of the heat is that of all its equivalent wavevectors together. The modes nearest Γ also stand for the longer waves that the mesh misses, so their shares, and those of the lowest frequencies, depend on the mesh.", "Tunnelling between branches is in the conductivity, and is left out of the shares of the heat and of the medians.", "The 4f levels of Sm, which scatter phonons and hold heat in a real crystal, are left out.", "Wavevectors q are in the reciprocal axes of the conventional cell.", "The vibrations are calculated without spin–orbit coupling, which can shift them with such heavy atoms.", "Our tests of these vibrations against measurement had no crystal with a partly filled 4f shell in the core.", "The remaining notes are on the crystal's structure and ground state.", "Sm is calculated as trivalent, with its 4f electrons held in the core, so their moment and levels are left out. Its PAW file is pslibrary's, regenerated with an added f projector that was set by agreement with VASP.", "Sm's empty 4f level may really lie below the conduction band, and narrow the gap.", "The ground state leaves out spin–orbit coupling, which may narrow or close its gap.", "Without spin–orbit coupling, the gap in r²SCAN+rVV10 of a compound of Pb, Bi or Po can be far wider than the real one, as it is in PbTe and Bi₂Te₃."], "caution": "The crystal's structure or ground state is in some doubt; see the notes after the results.", "structure": {"cell": {"a": 10.136}, "sites": [["Sm", "12a", 0.375, 0, 0.25], ["Au", "12b", 0.875, 0, 0.25], ["Bi", "16c", 0.0896, 0.0896, 0.0896]], "relaxed_in": "r²SCAN+rVV10", "starting_structure": "a calculated one from the Materials Project"}, "values": {"conductivity_W_per_m_K": 1.4, "isotopically_pure_conductivity_W_per_m_K": 1.4, "conductivity_in_100_nm_grains_W_per_m_K": 0.92, "frequency_below_which_heat_is_carried_in_100_nm_grains_cm-1": {"50%": 30, "90%": 81}, "percent_of_heat_by_the_lowest_three_branches_in_100_nm_grains": 73, "lattice_thermal_diffusivity_mm2_per_s": 0.91, "isochoric_heat_capacity_MJ_per_m3_K": 1.56, "heat_carriers": {"median_free_path_nm": null, "median_speed_km_per_s": 1.6, "median_lifetime_ps": null, "percent_of_heat_capacity_that_carries_half_the_heat": null}, "frequency_below_which_heat_is_carried_cm-1": {"50%": 22, "90%": 58}, "percent_of_heat_by_frequency_cm-1": {"0 to 20": 30, "20 to 30": 32, "30 to 40": 20, "40 to 50": 5, "50 to 60": 4, "60 to 70": 1, "70 to 80": 2, "80 to 90": 1, "over 90": 5}, "percent_of_heat_by_branch": {"1": 30, "2": 23, "3": 30, "4": 1, "5": 1, "6": 1, "7 to 60": 15}, "modes_that_carry_the_most_heat": [{"branch": 3, "at": "q = (1/7, 1/7, 0)", "equivalent_wavevectors": 12, "frequency_cm-1": 22, "speed_km_per_s": 3.2, "lifetime_ps": null, "percent_of_heat": null}, {"branch": 1, "at": "q = (1/7, 1/7, 0)", "equivalent_wavevectors": 12, "frequency_cm-1": 12, "speed_km_per_s": 1.7, "lifetime_ps": null, "percent_of_heat": null}, {"branch": 2, "at": "q = (1/7, 1/7, 0)", "equivalent_wavevectors": 12, "frequency_cm-1": 13, "speed_km_per_s": 1.8, "lifetime_ps": null, "percent_of_heat": null}, {"branch": 3, "at": "q = (2/7, 1/7, 1/7)", "equivalent_wavevectors": 24, "frequency_cm-1": 37, "speed_km_per_s": 2.7, "lifetime_ps": null, "percent_of_heat": null}, {"branch": 3, "at": "q = (2/7, 0, 0)", "equivalent_wavevectors": 6, "frequency_cm-1": 30, "speed_km_per_s": 3.0, "lifetime_ps": null, "percent_of_heat": null}, {"branch": 1, "at": "q = (2/7, 1/7, 1/7)", "equivalent_wavevectors": 24, "frequency_cm-1": 20, "speed_km_per_s": 1.6, "lifetime_ps": null, "percent_of_heat": null}, {"branch": 2, "at": "q = (2/7, 1/7, 1/7)", "equivalent_wavevectors": 24, "frequency_cm-1": 20, "speed_km_per_s": 1.6, "lifetime_ps": null, "percent_of_heat": null}, {"branch": 1, "at": "q = (3/7, 2/7, 1/7)", "equivalent_wavevectors": 48, "frequency_cm-1": 28, "speed_km_per_s": 1.3, "lifetime_ps": null, "percent_of_heat": null}], "heat_capacity_weighted_anharmonic_linewidth_percent_of_frequency": 1.6, "cubic_forces_at_classical_thermal_displacements_percent_of_harmonic": 20, "four_phonon_percent_of_heat_carrying_phonons_scattering": 5, "tunnelling_percent_of_conductivity": 11}, "ground_state": {"method": "r²SCAN+rVV10", "program": "our DFT code", "energy_above_hull_meV_per_atom": 0, "magnetic_order_without_4f_moments": "none"}, "notes_on_the_results": {"notes": ["The isotopes' scattering is by Tamura's formula, with each atom's density of modes from our own sum over 16,666 wavevectors, in place of phono3py's widths. The Boltzmann equation's time includes two further solutions that were made as checks.", "The conductivity may not be converged, since the mesh of phonons has only 343 wavevectors.", "In a piezoelectric crystal single modes' lifetimes are sensitive to the dynamical quadrupoles, which are left out. So the listed modes have no lifetimes or shares of the heat, and only the speed is given for the carriers.", "The conductivity would be 5% higher without four-phonon scattering, and unchanged in the relaxation-time approximation.", "Our own correction for the longest sound waves, which phono3py's mesh samples poorly, gives 18% of the conductivity.", "The grains' walls are taken to scatter every phonon. The conductivity in grains includes 0.15 W/(m K) of tunnelling, which was calculated again with the walls' scattering added to the modes' widths.", "Tunnelling isn't calculated again for the mean values without four-phonon scattering and with one isotope of each element, but is held at 0.15 W/(m K).", "By the fitted force constants, the lowest optical mode at Γ is 44 cm⁻¹, with 56% of its kinetic energy on Au, 25% on Bi and 19% on Sm; and the lowest mode of the waves that double the cell, at N, is 34 cm⁻¹, moving the atoms mostly across the wavevector, with 40% of its kinetic energy on Au, 36% on Bi and 23% on Sm. Under 40 cm⁻¹ the fit can be off by tens of cm⁻¹, and can hide a weak instability. A mode can be low because its atoms are heavy, so these shares needn't show which atom is held most loosely.", "A separate calculation of its harmonic spectrum, by frozen waves, found no imaginary mode at its own wavevectors.", "The remaining notes are on the crystal's structure and ground state.", "A further run in VASP shows that spin–orbit coupling may open, close or invert a gap in the ground state."]}, "run_times": {"this_property": ["Drawing of randomly displaced supercells: 1 s on 4 vCPUs (AMD EPYC).", "Our DFT code, r²SCAN+rVV10 single point, 54 runs: from 13 s (60 atoms, 4 k-points) to 2.1 min (100 atoms, 12 k-points) on 16 vCPUs, summing to 34 min.", "Our DFT code, r²SCAN DFPT permittivity and Born charges with their ground state (20 atoms, 5×5×5 k-mesh, 10×10×10 k-mesh for the field's response in a reduced basis): 9.5 min on 16 vCPUs (AMD EPYC).", "phono3py and FourPhonon, phonon Boltzmann transport with three-phonon scattering and randomly sampled four-phonon processes, after a fit of force constants to given forces (20 atoms, 343 three-phonon q-points): 3.5 min on 16 vCPUs (Intel Xeon).", "Together these used 12 vCPU-hours."]}}